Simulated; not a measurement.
{"formula": "SrPtSn", "space_group": "P-62m", "property": "band gap", "method": {"name": "HSE06, without phonons or spin–orbit coupling", "program": "dft", "known_error": "In our tests HSE06 closed several narrow gaps, of up to 0.3 eV, and an optical one of 0.75 eV. A zero can also be false where the real crystal has a lower symmetry."}, "structure": {"cell": {"a": 7.6, "c": 4.339}, "sites": [["Sr", "3f", 0.4153, 0, 0], ["Pt", "1a", 0, 0, 0], ["Pt", "2d", "1/3", "2/3", 0.5], ["Sn", "3g", 0.7536, 0, 0.5]], "relaxed_in": "r²SCAN", "starting_structure": "a calculated one from the Alexandria database"}, "values": {"band_gap_eV": 0.0, "band_gap_with_spin_orbit_eV": null}, "ground_state": {"method": "r²SCAN", "program": "dft", "energy_above_hull_meV_per_atom": 52, "band_gap_eV": 0.0, "band_gap_with_spin_orbit_eV": 0.0, "magnetic_order": "none"}, "notes_on_the_results": {"notes": ["HSE06 with spin–orbit coupling wasn't run, since so plain a metal would have no gap with it either.", "The remaining notes are on the crystal's structure and ground state.", "The crystal lies 52 meV per atom above another structure of this formula, a measured one (COD 1535520) in space group Pnma."]}, "run_times": {"this_property": ["HSE06 single point with band energies (9 atoms, 96 k-points, bands at 2 k-points): 50 s on 16 vCPUs (Intel Xeon)."]}}